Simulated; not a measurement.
{"formula": "LuMg2", "space_group": "P6_3/mmc", "property": "electric field gradients and quadrupole couplings", "method": {"name": "r²SCAN", "program": "dft", "known_error": "In our tests on 74 crystals, 83 quadrupole couplings of various elements lay typically 10% from the measured ones, and within 25% four times in five, though small ones can be far off."}, "notes": ["The gradients are for atoms at rest. Vzz is the tensor's principal value of largest size. A coupling is the size of eQVzz/h, for the isotope's tabulated quadrupole moment Q (Stone, IAEA, INDC(NDS)-0833, 2021). A site's number counts its element's sites in the structure's order.", "Spin–orbit coupling is left out, which can move the gradients at and beside Lu. In our tests it moved some heavy elements' by next to nothing, and Bi's in Bi₂Se₃ by over half."], "caution": "Some of these results are doubtful; see the notes after them.", "values": {"sites": {"Lu": {"Vzz_1e21_V_per_m2": null}, "Mg1": {"Vzz_1e21_V_per_m2": 0.34, "asymmetry": 0.0, "Vzz_axis": "along c", "isotope": "25Mg", "quadrupole_coupling_size_MHz": 1.64, "highest_NQR_line_MHz": 0.492}, "Mg2": {"Vzz_1e21_V_per_m2": 0.5, "asymmetry": 0.08, "Vzz_axis": "at right angles to c", "isotope": "25Mg", "quadrupole_coupling_size_MHz": 2.42, "highest_NQR_line_MHz": 0.724}}}, "structure": {"cell": {"a": 5.947, "c": 9.685}, "sites": [["Lu", "4f", "1/3", "2/3", 0.0628], ["Mg", "2a", 0, 0, 0], ["Mg", "6h", 0.829, 0.658, 0.25]], "relaxed_in": "r²SCAN", "starting_structure": "a calculated one from the Open Quantum Materials Database"}, "ground_state": {"method": "r²SCAN", "program": "dft", "energy_above_hull_meV_per_atom": 0, "magnetic_order": "none"}, "notes_on_the_results": {"notes": ["In 10²¹ V/m², Vzz comes out as −0.44 (asymmetry 0.00) at Lu. That isn't given as a value, since it changes much with the k-points.", "At Mg1, a coarser mesh of k-points changes the gradient by 8%."]}, "run_times": {"this_property": ["r²SCAN single point with electric field gradients (12 atoms, 847 k-points): 13 s on 16 vCPUs (AMD EPYC).", "r²SCAN single point with electric field gradients (12 atoms, 405 k-points): 17 s on 4 vCPUs (AMD EPYC).", "Together these used 4.6 vCPU-minutes."]}}